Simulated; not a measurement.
{"formula": "CaYRhPd", "space_group": "F-43m", "property": "vacancy", "of": {"defect": "Rh vacancy", "charge": 0}, "method": {"name": "r²SCAN supercell, relaxed in a fixed cell", "program": "dft", "known_error": "In 25 pure metals the vacancy's energy was 0.3 eV from the measured one on average and up to 1.1 eV off; no alloy or metallic compound was checked, and of magnetic compounds only two oxides, whose O vacancies were 0.3 and 0.9 eV too high."}, "notes": ["It is in a supercell of 48 atoms that repeats every 9.7 Å.", "In the compound the chemical potential of Rh is at most its element's, and wherever it is lower, the vacancy costs less by as much."], "values": {"formation_energy_with_its_atom_put_in_its_element_eV": 1.29, "the_same_with_no_atom_moved_eV": 1.36, "element_as": "fcc Rh (space group Fm-3m)", "change_of_net_moment_muB": 0.0}, "structure": {"cell": {"a": 6.889}, "sites": [["Ca", "4a", 0, 0, 0], ["Y", "4b", 0.5, 0.5, 0.5], ["Rh", "4c", 0.25, 0.25, 0.25], ["Pd", "4d", 0.75, 0.75, 0.75]], "relaxed_in": "r²SCAN", "starting_structure": "a calculated one from the Alexandria database"}, "ground_state": {"method": "r²SCAN", "program": "dft", "energy_above_hull_meV_per_atom": 75, "magnetic_order": "none"}, "notes_on_the_results": {"notes": ["Relaxing moves the nearest atoms: 4 Ca by 0.04 Å inwards; 4 Y by 0.10 Å outwards; 6 Pd by 0.02 Å outwards.", "A learned potential (PET-OMat) gave DFT its first guess, and found no other low minimum by pushing the atoms around this vacancy."]}, "run_times": {"this_property": ["The learned potential PET-OMat, relaxations of a supercell with a vacancy (47 atoms, 1 defect position): 27 s on 16 vCPUs (AMD EPYC).", "r²SCAN relaxation in a fixed cell, 2 runs (18 k-points, 3 steps): 50 s (47 atoms) and 61 s (48 atoms) on 16 vCPUs (Intel Xeon).", "r²SCAN single point, 4 runs (47 atoms): from 48 s (18 k-points) to 3.9 min (144 k-points) on 16 vCPUs (Intel Xeon), summing to 11 min.", "r²SCAN single point, 2 runs (4 atoms): 7 s (6×6×6 k-mesh) and 14 s (12×12×12 k-mesh) on 4 vCPUs (Intel Xeon).", "Together these used 3.6 vCPU-hours.", "Its runs, timed or not, include those on the perfect crystal, but not any shared ones behind its element's energy."]}}